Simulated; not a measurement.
{"formula": "WCoNi", "space_group": "Imm2", "property": "Bader charges", "method": {"name": "r²SCAN, with Bader's analysis of the density", "program": "our DFT code", "known_error": "In our tests on over 100 crystals, our DFT code's and VASP's mean charges of an element differed by 0.01 e in the median, and by about 0.3 e at most, in perchlorates, where our DFT code's match a calculation with all the electrons."}, "notes": ["A Bader charge is not an oxidation state: in a salt it's usually smaller, and in an alloy it also counts how the atoms share the space.", "Our own script averages the atoms' charges, and gives any maximum of the density on a bond between two like atoms of a non-metal or metalloid to those atoms.", "Electrons between the atoms, as in an electride, count as an atom's unless the density has a maximum there.", "The values leave out spin–orbit coupling.", "The remaining notes are on the crystal's structure and ground state.", "r²SCAN puts the magnetic metals Cr, Fe and Co too low in energy beside many of their compounds, so one that has been made can seem unstable, most of all where that element is among its competing phases.", "r²SCAN can give a metal moments that are too large, or that the real one lacks, and can choose the wrong order."], "caution": "The crystal's structure or ground state is in some doubt; see the notes after the results.", "values": {"mean_charges_e": {"W": 0.63, "Co": -0.24, "Ni": -0.4}, "mean_basin_volumes_Å3": {"W": 14.2, "Co": 11.3, "Ni": 11.4}}, "structure": {"cell": {"a": 2.987, "b": 3.156, "c": 7.803}, "sites": [["W", "2a", 0, 0, 0], ["Co", "2a", 0, 0, 0.3306], ["Ni", "2a", 0, 0, 0.6691]], "relaxed_in": "r²SCAN", "starting_structure": "a calculated one from the Alexandria database"}, "ground_state": {"method": "r²SCAN", "program": "our DFT code", "energy_above_hull_meV_per_atom": 99, "magnetic_order": "antiferromagnetic"}, "notes_on_the_results": {"notes": ["The remaining notes are on the crystal's structure and ground state.", "The crystal's relaxation moved far from the starting structure."]}, "run_times": {"this_property": ["Our DFT code, r²SCAN single point with Bader charges (6 atoms, 1,344 k-points, spin-polarised): 49 s on 16 vCPUs (AMD EPYC)."]}}